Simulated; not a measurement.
{"formula": "Zr2Au6In", "space_group": "C2/m", "property": "Bader charges", "method": {"name": "r²SCAN, with Bader's analysis of the density", "program": "our DFT code", "known_error": "In our tests on over 100 crystals, our DFT code's and VASP's mean charges of an element differed by 0.01 e in the median, and by about 0.3 e at most, in perchlorates, where our DFT code's match a calculation with all the electrons."}, "notes": ["Sites are numbered by element in the order of the structure's list, and are given only where an element's atoms differ by 0.05 e or more.", "A Bader charge is not an oxidation state: in a salt it's usually smaller, and in an alloy it also counts how the atoms share the space.", "Our own script averages the atoms' charges, and gives any maximum of the density on a bond between two like atoms of a non-metal or metalloid to those atoms.", "Electrons between the atoms, as in an electride, count as an atom's unless the density has a maximum there.", "The values leave out spin–orbit coupling."], "values": {"mean_charges_e": {"Zr": 1.83, "Au": -0.74, "In": 0.8}, "charges_of_unlike_sites_e": {"Au1": -0.61, "Au2": -0.81}, "mean_basin_volumes_Å3": {"Zr": 13.3, "Au": 21.1, "In": 16.1}}, "structure": {"cell": {"a": 5.048, "b": 15.398, "c": 5.014, "beta": 119.56}, "sites": [["Zr", "4g", 0, 0.1623, 0], ["Au", "4i", 0.3365, 0, 0.1717], ["Au", "8j", 0.1631, 0.3316, 0.3297], ["In", "2c", 0, 0, 0.5]], "relaxed_in": "r²SCAN", "starting_structure": "a calculated one from the Alexandria database"}, "ground_state": {"method": "r²SCAN", "program": "our DFT code", "energy_above_hull_meV_per_atom": 32, "magnetic_order": "none"}, "run_times": {"this_property": ["Our DFT code, r²SCAN single point with Bader charges (9 atoms, 600 k-points): 17 s on 16 vCPUs (AMD EPYC)."]}}